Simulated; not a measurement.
{"formula": "Ag2WO4", "space_group": "Pnnm", "property": "orbital make-up of the electronic states", "method": {"name": "r²SCAN, with Löwdin's projections of the states", "program": "our DFT code", "known_error": "In our tests on 61 crystals, our DFT code and VASP agreed within 0.05 eV on a centre and 1 point on a share nine times in ten, but another choice of orbitals often changes a share by 10 to 60% of itself, and typically moves a centre by 0.1 eV, or by 0.3 for an early metal's d and 0.7 for a metal's p."}, "notes": ["Our DFT code projects the states on free atoms' orbitals, made orthogonal by Löwdin's method, and our own script averages over energy, so counts and shares are approximate.", "A shell's centre is the mean energy of the middle 80% of its filled states, over all its element's atoms, and its marks are the means around their 10% and 90% points. Its count includes its share of the bonds, so a formally empty shell has one too.", "What a shell has below the lowest energy that is counted, as in the 2s bands of N, O and F, is left out, so its count can be short.", "Energies are from the valence-band top, and states are counted down to −12 eV. A shell may have gaps between its marks, so its centre is a mean and needn't be a level. Weight in a distant band can pull a mark far out, and the centre too.", "The shares of the highest filled and the lowest empty state are means over any states that are degenerate with them. Those within 0.3 eV can differ, since a flatter band nearby can outweigh that state.", "These states are calculated without spin–orbit coupling, which would split W 5d.", "The remaining notes are on the crystal's structure and ground state.", "r²SCAN puts Cu's and Ag's filled d levels too high, so such a compound's gap is typically 0.8 to 1.5 eV too narrow, and can close."], "caution": "Some of these results are doubtful; see the notes after them.", "values": {"filled_shells": {"Ag 4d": {"electrons_per_atom": 9.8, "centre_eV": -2.06, "lower_mark_eV": -3.9, "upper_mark_eV": -0.7}, "W 5d": {"electrons_per_atom": 3.1, "centre_eV": -4.97, "lower_mark_eV": -6.4, "upper_mark_eV": -1.9}, "O 2p": {"electrons_per_atom": 4.9, "centre_eV": -3.48, "lower_mark_eV": -5.9, "upper_mark_eV": -0.9}}, "shares_within_0.3_eV_of_the_valence_band_top_percent": {"Ag 4d": 56, "O 2p": 36, "W 5d": 3, "the rest": 5}, "shares_within_0.3_eV_of_the_conduction_band_bottom_percent": {"W 5d": 20, "Ag 4d": 9, "O 2p": 9, "the rest": 62}, "shares_of_the_highest_filled_state_percent": {"Ag 4d": 58, "O 2p": 35, "W 5d": 2, "the rest": 4}, "shares_of_the_lowest_empty_state_percent": {"W 5d": 20, "Ag 4d": 9, "O 2p": 6, "the rest": 64}}, "structure": {"cell": {"a": 6.169, "b": 10.136, "c": 12.125}, "sites": [["Ag", "2a", 0, 0, 0], ["Ag", "2c", 0, 0.5, 0], ["Ag", "4e", 0, 0, 0.2818], ["Ag", "8h", 0.0117, 0.2456, 0.1491], ["W", "4f", 0, 0.5, 0.3558], ["W", "4g", 0.4858, 0.7262, 0], ["O", "4g", 0.2961, 0.3896, 0], ["O", "4g", 0.3391, 0.916, 0], ["O", "8h", 0.1655, 0.6535, 0.3896], ["O", "8h", 0.1823, 0.1748, 0.3867], ["O", "8h", 0.1857, 0.4228, 0.2637]], "relaxed_in": "r²SCAN", "starting_structure": "a calculated one from the Materials Project"}, "ground_state": {"method": "r²SCAN", "program": "our DFT code", "energy_above_hull_meV_per_atom": 0, "magnetic_order": "none"}, "notes_on_the_results": {"notes": ["The rest of the states lies in shells that aren't named, such as most elements' outer s, or in no orbital, as between the atoms. At the conduction-band bottom it is so large that the named shells are a poor description. Most metals' empty p shells aren't projected on, so their neighbours' counts and shares take in part of that weight.", "The remaining notes are on the crystal's structure and ground state.", "The crystal's relaxation began in space group Pnn2 with 56 atoms in the primitive cell, and ended within 0.03 Å of the higher symmetry of space group Pnnm."]}, "run_times": {"this_property": ["Our DFT code, r²SCAN single point with density of states (56 atoms, 36 k-points, 270-point k-mesh for the density of states): 3.3 min on 16 vCPUs (AMD EPYC)."]}}